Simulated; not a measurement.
{"property": "capture of carriers at a defect's level", "host": "wurtzite AlN", "formula": "AlN", "space_group": "P6_3mc", "defect": "Sc on a site of Al next to an interstitial N", "symbol": "Sc_Al–N_i", "level": "(+2/+1)", "series": ["Capture at the levels of Sc_Al–N_i in wurtzite AlN", "Capture at the (+2/+1) level of Sc_Al in wurtzite AlN, alone and with a neighbouring defect", "Capture at the (+2/+1) level of N_i in wurtzite AlN, alone and with a neighbouring defect"], "method": "Every value is calculated by DFT, and not measured, in our plane-wave PAW DFT code. Each is under its method's name: the screened hybrid HSE06; DD-r²SCAN, which is r²SCAN with a share of 1/ε∞ = 0.236 of unscreened exact exchange; the middle-range hybrid HISS; or plain r²SCAN, whose gap is too narrow. The cell has 160 sites, on r²SCAN's lattice, with one mean-value k-point and smooth cutoffs centred on 480 eV (HSE06 and HISS) and 510 eV (DD-r²SCAN and r²SCAN). Each charge's start came from a search of many sites, shapes and spins in r²SCAN and HSE06, on an earlier build. HSE06 relaxed those starts. To find two states that a downhill path joins, one charge's structure is then given the other charge and relaxed. Each method relaxed both states at those spins, and followed each along the line through the minima, with closed shells kept unpolarised. Lower electronic states were searched for at both minima's structures, and not at the other points. The points take a looser SCF tolerance than the default, which moved a test's energy by under 0.2 meV. Where the carrier leaves its orbital on the defect, the difference of the two curves is extended as a straight line. Levels have Kumagai and Oba's correction (Phys. Rev. B 89, 195205), and count from that method's own band edges. The ions beyond the cell are added, as a second vibration that a point charge displaces, to the relaxation energies, Huang–Rhys factors, light, barriers and cross-sections. Cross-sections follow Alkauskas, Yan and Van de Walle (Phys. Rev. B 90, 075202), on each method's anharmonic curves. All take HSE06's electron–phonon coupling with the bands within 26 meV of the edge, uncorrected for the cell's charge, and a point charge's Sommerfeld factor at HSE06's harmonic mean mass. That analysis is by our own code. There is no spin–orbit coupling, dispersion term, vibrational entropy or narrowing of the gap by vibrations.", "lab_check": {"result": "This kind missed most of the marks that were set before it was compared with measurements. Only its levels passed. The figures are HSE06's, mostly for Si, Ge and GaN, and no gate oxide or silicon nitride was checked.", "levels": "Passed in HSE06 and DD-r²SCAN, and missed in the other two. 55 of 57 were found, and missed by 0.13 eV on average (10% of the gap), and by up to 0.67. DD-r²SCAN's missed by 0.13, HISS's by 0.18 and r²SCAN's by 0.28. Differences within a host missed by 0.14 eV, which is 90% of their mean size, though those over 0.2 eV had the right sign in 93% of pairs. The only three in oxides (Ga₂O₃ and ZnO) were all about 0.4 eV too shallow (34 to 71% of their depth). HSE06's gaps of GaN and AlN are 8% too narrow, and the other hybrids' 5 to 16% too wide. Oxides' gaps may be further off.", "relaxation_energies": "Missed. 20 were too large by 0.17 eV on average (53% of the measured mean), as an offset and not a factor, and the other hybrids' were larger still. In GaN about 0.07 eV of that comes from how the measured ones are defined. Changes within a host were good to 28%, and those over 0.1 eV had the right sign in 96% of pairs. Ten phonon energies were 37% too low, largely as they leave out the ions beyond the cell.", "light": "Missed. All 16 energies were too low, by 0.45 eV on average (17%; DD-r²SCAN's missed by 12% and HISS's by 11%) and by up to 1.3 in ZnO, though changes over 0.2 eV within a host all had the right sign. Ten widths in GaN were within 11% on average, but their order was unreliable.", "cross_sections": "Missed badly. 30 of 44 got a value. The 16 that release under three times their relaxation energy were off by a median factor of 10, and by up to 10⁵. The other 14 were off by a median factor of about 6,000, and by up to 10¹⁰ or more, nearly all too low, as were all 7 at attractive centres.", "barriers": "Missed. The cross-sections' own had a value for only 11, which missed by 0.02 eV on average, or as much as their size. Of the 16 classical barriers on the curves, 8 were under 0.1 eV, and the rest were 0.12 to 2.3 eV. So a high barrier or a small cross-section here doesn't show that the real capture is slow."}, "known_error": "A random sample, of 69 levels of 25 defects, was repeated in HSE06 in a cell about twice as large, at one k-point. In gaps over 2 eV the levels moved by 0.3% of the gap on average, the relaxation energies by 1.5% of their mean and the barriers by 5% of theirs. In narrower gaps those were 1.3%, 7% and 27%, the last mostly in a few cases. Cross-sections typically moved under twofold, but at worst by over 10⁵ (in Ge). By the later, fuller set of those repeats, about one in nine distances between the minima, and one in seven Huang–Rhys factors, moved by 10% or more. Searching 26 crossings in all coordinates changed their barriers by about 20% of their mean, and lowered 5 by over 0.1 eV. In a small cell, VASP's HSE06 repeated 172 sums of the two relaxation energies to 0.3% of their mean in the wider gaps, and to 0.5% in the narrower. In one more it ended in another electronic state, and was 55% higher. A barrier that rests on an extended curve is rough. Searching 61 defects again, with three times the random moves, found a lower state at 7 of their 183 stable charges (4%).", "definitions": "Q is the mass-weighted distance along the straight line from the higher charge's minimum (x = 0) to the lower's (x = 1). A charge's relaxation energy is its energy at the other's structure above its own minimum. Its phonon energy is from the cell's curvature along Q about that minimum, and its Huang–Rhys factor counts the phonons in its relaxation. A barrier on the curves is the least classical energy at which the two states meet, with the carrier at its band's edge. Tunnelling or a crossing off the line can make a real activation energy far lower, and a repulsive centre's field adds to it. Marcus's is (released − λ)²/4λ, for the mean relaxation energy λ, where the two are within twofold. A capture is inverted if it releases more than the final charge's relaxation energy. Light's energies are vertical ones, between the level and that band's edge. They're given where they lie in the gap and both charges keep the carrier on the defect, and don't show that it glows. A width is at half height, for a Gaussian. It takes one vibration along the line for all those in the cell, and so is narrower than they would give wherever soft and stiff ones both take part. A cross-section is for direct capture by many phonons alone, into one final structure, and is the coefficient over √(3kT/m), with the density-of-states mass. It leaves out capture through excited or hydrogen-like states, other vibrations, Auger capture and light, so a real one can be far larger. The carrier is taken to be in its band, though many oxides trap holes by themselves. A host's atom between the sites, with an empty site beside it, has sometimes just swung aside by about 1 Å, with its bonds whole. A small v is a vacancy.", "notes_with_values_in_HSE06_unless_they_name_another_method": ["Some of these results are doubtful; see the notes after them."], "band_gap_eV": {"HSE06": 5.59, "DD-r²SCAN": 6.65, "HISS": 6.62, "r²SCAN": 4.91}, "level_above_valence_band_eV": {"HSE06": 0.56, "DD-r²SCAN": 0.86, "HISS": 0.85, "r²SCAN": 0.0}, "distance_between_the_minima_u½Å": {"HSE06": 2.63, "DD-r²SCAN": 2.61, "HISS": 2.63, "r²SCAN": 2.47}, "longest_move_of_an_atom_Å": {"HSE06": 0.39, "DD-r²SCAN": 0.4, "HISS": 0.4, "r²SCAN": 0.36}, "part_of_each_relaxation_energy_from_ions_beyond_the_cell_eV": 0.2, "states": [{"charge": 2, "net_spin_μB": 1, "structure_in_HSE06": "One Sc lies 0.57 Å from a 4-fold site of Al, with 6 N at 2.00 to 2.34 Å. One N lies 0.62 Å from a 4-fold site of N, with 1 N at 1.17 Å, 1 Al at 1.94 Å and 1 Sc at 2.34 Å. Those two atoms are 2.34 Å apart. Of the host's other atoms, these have drawn apart: Al–N from 1.89 to 2.87 Å.", "relaxation_is_a_rough_one_from_an_extended_curve_in": "r²SCAN", "relaxation_energy_eV": {"HSE06": 1.06, "DD-r²SCAN": 1.11, "HISS": 1.26, "r²SCAN": 0.78}, "phonon_energy_meV": {"HSE06": 43, "DD-r²SCAN": 44, "HISS": 46, "r²SCAN": 38}, "Huang_Rhys_factor": {"HSE06": 22.0, "DD-r²SCAN": 22.0, "HISS": 25.0, "r²SCAN": 17.0}}, {"charge": 1, "net_spin_μB": 2, "structure_in_HSE06": "One Sc lies 0.40 Å from a 4-fold site of Al, with 6 N at 2.02 to 2.55 Å. One N lies 0.65 Å from a 4-fold site of N, with 1 N at 1.25 Å, 1 Al at 1.83 Å and 1 Sc at 2.14 Å. Those two atoms are 2.14 Å apart. Of the host's other atoms, these have drawn apart: N–Al from 1.89 to 2.86 Å.", "relaxation_energy_eV": {"HSE06": 1.47, "DD-r²SCAN": 1.55, "HISS": 1.65, "r²SCAN": 1.23}, "phonon_energy_meV": {"HSE06": 68, "DD-r²SCAN": 71, "HISS": 74, "r²SCAN": 62}, "Huang_Rhys_factor": {"HSE06": 20.0, "DD-r²SCAN": 21.0, "HISS": 21.0, "r²SCAN": 18.0}}], "electron_capture": {"reaction": "Sc_Al–N_i(+2) + e⁻ → Sc_Al–N_i(+1)", "centre": "attractive", "energy_released_eV": {"HSE06": 5.03, "DD-r²SCAN": 5.79, "HISS": 5.77, "r²SCAN": 4.9}, "barrier_on_the_curves_eV": {"HSE06": "not found, as the level stops moving", "DD-r²SCAN": "not found, as the level stops moving", "HISS": "not found, as the level stops moving", "r²SCAN": "not found, as the level stops moving"}, "Marcus's_barrier_eV": {"HSE06": "over 2.5", "DD-r²SCAN": "over 2.5", "HISS": "over 2.5", "r²SCAN": "over 2.5"}, "emitted_light_eV": {"HSE06": 3.56, "DD-r²SCAN": 4.23, "HISS": 4.12, "r²SCAN": 3.68}, "its_width_at_0_K_eV": {"HSE06": 0.38, "DD-r²SCAN": 0.38, "r²SCAN": 0.39}, "no_cross_section": "The curves give none."}, "hole_capture": {"reaction": "Sc_Al–N_i(+1) + h⁺ → Sc_Al–N_i(+2)", "centre": "repulsive", "energy_released_eV": {"HSE06": 0.56, "DD-r²SCAN": 0.86, "HISS": 0.85, "r²SCAN": 0.0}, "barrier_rests_on_an_extended_curve_in": "HSE06, DD-r²SCAN and HISS", "barrier_on_the_curves_eV": {"DD-r²SCAN": 0.03, "HISS": 0.06}, "Marcus's_barrier_eV": {"HSE06": 0.1, "DD-r²SCAN": 0.04, "HISS": 0.06, "r²SCAN": 0.25}, "absorbed_light_that_frees_the_carrier_eV": {"HSE06": 2.03, "DD-r²SCAN": 2.41, "HISS": 2.5, "r²SCAN": 1.23}, "direct_multiphonon_cross_section_at_300_K_cm²": {"HSE06": 3e-20, "DD-r²SCAN": 2.2e-19, "HISS": 8.2e-20, "r²SCAN": 2.5e-23}, "its_range_among_the_hybrids_in_decades": 0.9, "in_HSE06": {"coupling_eV_per_u½Å": 0.0049, "coupling_taken_at": "Sc_Al–N_i(+2)", "Sommerfeld_factor_at_300_K": 0.0011, "coefficient_at_300_K_cm³_per_s": 2.8e-13, "cross_section_cm²": {"150 K": 2.6e-21, "450 K": 1.2e-19}, "its_activation_energy_near_300_K_eV": 0.09}}, "agreement_between_methods": {"the_level_lies": {"in the gap's lower half": "HSE06, DD-r²SCAN, HISS and r²SCAN"}, "the_electron's_capture_is": {"inverted": "HSE06, DD-r²SCAN, HISS and r²SCAN"}, "the_hole's_capture_is": {"not inverted": "HSE06, DD-r²SCAN, HISS and r²SCAN"}, "range_of_λ_among_the_hybrids_as_percent_of_its_mean": 14}, "atoms_in_HSE06": {"orbital_that_takes_the_carrier": "By Löwdin's projections at x = 0.5 and one k-point, which can make like atoms differ, it has 41% on N2 (mostly p) and 32% on N1 (mostly p), and 2% on the half of the atoms that is furthest from the defect.", "bonds_and_near_distances_that_change_most_Å_from_+2_to_+1": ["N1–Al2 2.408 → 1.912", "N6–Sc1 2.338 → 2.546", "N2–Sc1 2.331 → 2.139", "Al3–N2 1.933 → 1.828", "N1–Sc1 2.337 → 2.439", "N1–N2 1.170 → 1.248"], "columns": "atom | place at x = 0, in Å from the defect's middle | move to x = 1, in Å | moments at x = 0 and 1, in μB | Bader charges likewise", "nearest_atoms": ["Sc1 | 0.14 -0.26 -1.13 | -0.02 -0.03 0.17 | 0.04 0.10 | 1.91 1.92", "N1 | -0.14 0.26 1.13 | 0.27 0.09 0.27 | 0.36 0.64 | -0.55 -0.98", "N2 | 0.42 -0.77 1.13 | -0.30 -0.10 -0.03 | 0.36 0.81 | -0.54 -0.77", "Al1 | -1.74 0.88 2.04 | 0.12 -0.04 -0.04 | 0.04 0.06 | 2.48 2.48", "N3 | 1.87 0.75 -1.23 | -0.02 0.00 0.02 | 0.00 0.01 | -2.31 -2.33", "N4 | -1.60 0.75 -1.21 | 0.01 0.00 0.00 | 0.02 0.01 | -2.28 -2.33", "N5 | 0.13 -2.27 -1.21 | -0.01 -0.02 -0.04 | 0.02 0.02 | -2.29 -2.32", "N6 | 0.13 -0.26 -3.47 | 0.00 0.00 -0.03 | 0.00 0.00 | -2.43 -2.46", "Al2 | 2.01 0.83 2.04 | -0.14 0.01 -0.04 | 0.01 0.06 | 2.46 2.48", "Al3 | 0.17 -2.46 2.04 | -0.05 0.00 -0.02 | 0.04 0.06 | 2.48 2.48"]}, "curves_in_HSE06": {"columns": "x | Q in u½Å | the cell's energy in eV above its own minimum, of Sc_Al–N_i(+2) | of Sc_Al–N_i(+1). Brackets mark a point that the curve leaves out, as one charge's electrons are changing their state there or before it, and a dash one that wasn't obtained.", "points": ["-0.94 | -2.46 | 2.580 | (3.368)", "-0.71 | -1.87 | 1.404 | 2.409", "-0.50 | -1.30 | 0.609 | 1.807", "-0.40 | -1.05 | 0.370 | 1.634", "0.00 | 0.00 | 0.000 | 1.266", "0.25 | 0.66 | 0.066 | 1.023", "0.50 | 1.32 | 0.199 | 0.630", "0.75 | 1.97 | 0.421 | 0.203", "1.00 | 2.63 | (0.859) | 0.000", "1.22 | 3.21 | (1.390) | 0.214", "1.36 | 3.59 | – | 0.617", "1.53 | 4.03 | – | 1.415", "1.71 | 4.49 | – | 2.620"]}, "host_crystal": {"primitive_cell_Å": ["3.1071 0.0000 0.0000", "-1.5536 2.6908 0.0000", "0.0000 0.0000 4.9789"], "supercell_matrix": [[-4, 0, 0], [1, -2, 2], [2, 5, 0]], "nearest_image_Å": 12.4, "means_over_directions_in_r²SCAN": {"optical_permittivity": 4.24, "static_permittivity": 8.23, "mean_longitudinal_optical_phonon_meV": 113}, "masses_of_one_band_and_valley_in_HSE06": {"electron": {"density_of_states": 0.3, "harmonic_mean": 0.3}, "hole": {"density_of_states": 1.6, "harmonic_mean": 0.64}}}, "notes_on_the_results": {"notes_with_values_in_HSE06_unless_they_name_another_method": ["In HSE06, DD-r²SCAN, HISS and r²SCAN the level stops moving along the line before it reaches the conduction band. An excited state, which an extended curve may follow, or other motions could still take it there, so this doesn't show that electrons are captured slowly.", "In HSE06, DD-r²SCAN and HISS the carrier changes its orbital on the defect between the minima. The curves keep to one orbital, so barriers beyond that change are less sure."]}, "run_times": ["HSE06 relaxation and search for lower electronic states in our DFT code, 3 runs (161 atoms): 19 to 40 s each on one H100.", "HSE06 in our DFT code: both charges' relaxations, the points of both curves, and the searches for lower electronic states (161 atoms): 169 s on one H100.", "HSE06 relaxation of the perfect supercell, and band edges in the primitive cell, in our DFT code (160 atoms): 16 s on one H200.", "HSE06 electron–phonon couplings with the band edges in our DFT code (161 atoms): 103 s on one H100.", "DD-r²SCAN in our DFT code: both charges' relaxations, the points of both curves, and the searches for lower electronic states (161 atoms): 205 s on one H100.", "DD-r²SCAN relaxation of the perfect supercell, and band edges in the primitive cell, in our DFT code (160 atoms): 17 s on one H200.", "HISS in our DFT code: both charges' relaxations, the points of both curves, and the searches for lower electronic states (161 atoms): 225 s on one H100.", "HISS relaxation of the perfect supercell, and band edges in the primitive cell, in our DFT code (160 atoms): 34 s on one H200.", "r²SCAN in our DFT code: both charges' relaxations, the points of both curves, and the searches for lower electronic states (161 atoms): 618 s on 32 vCPUs (Intel Xeon 6975P-C).", "r²SCAN relaxation of the perfect supercell, and band edges in the primitive cell, in our DFT code (160 atoms): 12 s on one H200."]}